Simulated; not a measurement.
{"reaction": "HfF2 → HfF + F", "what": "Loss of F from hafnium difluoride as a radical, in the gas", "about": "Each species is calculated as one uncharged molecule in vacuum, in its lowest form found, whatever its form in a real solid, liquid or vapour. Molecules are chosen to fill series, and some have never been made.", "series": ["Loss of F from MF2 as a radical, in the gas", "Loss of X from HfX2 as a radical, in the gas", "Loss of F from HfFₙ as a radical, in the gas"], "method": {"program": "The DFT code, in Gaussian basis sets, with all electrons and scalar relativity (X2C).", "structures": "Shapes, conformers and spins were searched with the learned potential OrbMol-v2. The lowest few of each spin were then relaxed in PBE0-D3(BJ), which also gave the harmonic vibrations. That used x2c-TZVPPall on C and H, and the energies' basis on other atoms.", "energies": "Single points on those structures, each with a search for lower electronic states, in x2c-TZVPPall (quadruple zeta from K on) with added diffuse functions, and with no counterpoise correction. Open shells are unrestricted, and so is a singlet where that lowers it. Each species has the spin that is lowest in ωB97M-V, which is the main method. ωB97M(2) is a double hybrid. Its second-order term can fail badly for a partly filled d shell, above all in the first row.", "CCSD(T)": "On restricted Hartree–Fock orbitals, in x2c-TZVPPall, plus MP2's change on going to x2c-QZVPPall with added diffuse functions. Hf to Hg instead have cc-pwCVTZ-PP and cc-pwCVQZ-PP, with core potentials. The valence is correlated, with any shells just under it, and the rest is frozen. It isn't extrapolated to a complete basis.", "thermal_terms": "An ideal gas at 1 bar, of rigid rotors with PBE0-D3(BJ)'s unscaled harmonic vibrations. The entropy of modes under about 100 cm⁻¹ is damped by Grimme's formula. Only one conformer counts, so entropies and free energies of floppy molecules are rough. All the methods share these terms, and the spin–orbit shift.", "charges_and_bond_orders": "Intrinsic charges and spin populations come from the DFT code's own form of intrinsic atomic orbitals, and bond orders are Wiberg–Mayer indices in similar orbitals.", "spin_orbit_coupling": "Its shift is that of self-consistent two-component PBE0, in a triple-zeta basis with spin–orbit core potentials on heavy atoms. A light degenerate radical has its first-order lowering instead, and a free F, Cl or Br atom has its hydride's shift plus that lowering (an atom's from the DFT code's built-in PBE atom)."}, "check_against_measurements": "This reaction counts as unchecked, as the check had too few cases like it. On 30 measured transition metals' bond enthalpies (nearly all to F, Cl or methyl, and none of them to Zr or Hf), ωB97M-V is off by a mean of 18 kJ/mol (4.8%), and passes the marks that were set beforehand.", "check_of_the_search": "Of 139 random reactions that were searched again, with 2.5 times the effort and other random starts, 0 of 263 species and 2 of 32 saddles came out over 4 kJ/mol lower. The largest fall in a barrier was 41 kJ/mol (13%). The reaction enthalpies moved by a mean of 0.1 kJ/mol (0.04%). That leaves out 1 whose repeat hadn't ended.", "doubts": ["HfF has a degenerate ground state, whose spin–orbit lowering (about 17 kJ/mol to first order) is treated only roughly, and may be missed in part or wholly. Every method shares that error.", "Some of these results are doubtful; see the notes after them."], "products_less_reactants": {"enthalpy_at_298_K_kJ_per_mol": {"ωB97M-V": 650.7, "PBE0-D3(BJ)": 644.5, "r²SCAN-D4": 665.7, "ωB97M(2)": 656.1, "CCSD(T)": 665.7}, "agreement": "The 5 values agree on its sign. They span 21 kJ/mol, or 3% of ωB97M-V's.", "its_parts_kJ_per_mol": {"ωB97M-V electronic energy": 660.4, "spin–orbit shift": -8.2, "PBE0-D3(BJ) zero-point energy": -4.5, "heating to 298 K": 3.0}, "PBE0-D3(BJ)_entropy_at_298_K_J_per_mol_K": 117, "ωB97M-V_Gibbs_energy_at_1_bar_kJ_per_mol": {"298 K": 616, "500 K": 592, "700 K": 567}, "D3(BJ)_dispersion's_part_of_PBE0's_value_kJ_per_mol": 1.3}, "the_broken_bond_in_PBE0-D3(BJ)": {"ligand": "F", "distances_Å": {"Hf–F": 1.872}, "bond_order": 0.92, "relaxed_force_constant_N_per_m": 425, "ligand's_intrinsic_charge_e": -0.48, "ligand's_Bader_charge_e": -0.73, "electronic_energy_to_part_the_unrelaxed_fragments_kJ_per_mol": 654, "their_relaxation_afterwards_kJ_per_mol": {"the rest": -1, "the ligand": 0}}, "ceilings_on_the_rate": {"method": "A rough ceiling, as no path was searched: the equilibrium constant, times the rate at which the two products would rejoin if every collision of hard spheres 5 Å across did so, and at most kT/h. A barrier to rejoining, a change of spin or the need to line up makes the real rate lower, perhaps by powers of ten. It's the forward rate alone, in the high-pressure limit, so a small molecule at a reactor's pressure can be far slower, and a surface far faster. The rates aren't checked against measurements, and an error of 10 kJ/mol changes one 8-fold at 300 °C. The methods share their entropies, whose error can be tenfold too, and isn't in the spread.", "200 °C": {"log10_of_the_rate_per_s": {"ωB97M-V": -55.7, "PBE0-D3(BJ)": -55.0, "r²SCAN-D4": -57.4, "ωB97M(2)": -56.3, "CCSD(T)": -57.4}, "spread_across_methods_in_powers_of_ten": 2.3, "in_ωB97M-V": {"set_by": "the products' parting", "ΔH_kJ_per_mol": 652, "log10_of_the_prefactor_of_exp(−ΔH/RT)_per_s": 16.2}}, "300 °C": {"log10_of_the_rate_per_s": {"ωB97M-V": -43.2, "PBE0-D3(BJ)": -42.6, "r²SCAN-D4": -44.5, "ωB97M(2)": -43.7, "CCSD(T)": -44.6}, "spread_across_methods_in_powers_of_ten": 1.9, "in_ωB97M-V": {"set_by": "the products' parting", "ΔH_kJ_per_mol": 652, "log10_of_the_prefactor_of_exp(−ΔH/RT)_per_s": 16.2}}, "400 °C": {"log10_of_the_rate_per_s": {"ωB97M-V": -34.4, "PBE0-D3(BJ)": -33.9, "r²SCAN-D4": -35.5, "ωB97M(2)": -34.8, "CCSD(T)": -35.5}, "spread_across_methods_in_powers_of_ten": 1.6, "in_ωB97M-V": {"set_by": "the products' parting", "ΔH_kJ_per_mol": 652, "log10_of_the_prefactor_of_exp(−ΔH/RT)_per_s": 16.2}}}, "species": [{"species": "HfF2", "name": "hafnium difluoride", "formula": "F2Hf", "spin": "singlet", "spins_tried": ["singlet", "triplet"], "starts_relaxed": {"by the learned potential": 18, "by DFT, until clearly higher": 6}, "in_PBE0-D3(BJ)": {"bonds_to_the_centre": [{"ligand": "F", "count": 2, "distances_Å": {"Hf–F": 1.872}, "bond_order": 0.92, "relaxed_force_constant_N_per_m": 425, "ligand's_intrinsic_charge_e": -0.48}], "angles_degrees": {"F–Hf–F": [126]}, "centre's_charge_e": {"intrinsic": 0.95, "Bader": 1.47}, "dipole_moment_D": 1.09, "highest_filled_level_eV": -5.82, "orbital_gap_eV": 3.48, "zero_point_energy_kJ_per_mol": 8.6, "entropy_at_298_K_J_per_mol_K": 287, "strongest_harmonic_infrared_bands_[cm⁻¹,km/mol]": [[107, 2], [661, 113], [673, 38]], "atoms_Å": "Hf 0.000 0.000 0.000; F -0.351 0.483 1.774; F 1.226 -1.293 -0.574"}}, {"species": "HfF", "name": "hafnium monofluoride", "formula": "FHf", "spin": "doublet", "⟨S²⟩_in_ωB97M-V": 0.761, "spins_tried": ["doublet", "quartet"], "starts_relaxed": {"by the learned potential": 18, "by DFT, until clearly higher": 2}, "in_PBE0-D3(BJ)": {"bonds_to_the_centre": [{"ligand": "F", "count": 1, "distances_Å": {"Hf–F": 1.85}, "bond_order": 1.03, "relaxed_force_constant_N_per_m": 472, "ligand's_intrinsic_charge_e": -0.44}], "centre's_charge_e": {"intrinsic": 0.44, "Bader": 0.72}, "centre's_intrinsic_spin_population": 1.02, "dipole_moment_D": 1.62, "highest_filled_level_eV": -4.99, "orbital_gap_eV": 3.07, "zero_point_energy_kJ_per_mol": 4.1, "entropy_at_298_K_J_per_mol_K": 245, "strongest_harmonic_infrared_bands_[cm⁻¹,km/mol]": [[683, 52]], "atoms_Å": "Hf 0.000 0.000 0.000; F 0.005 0.655 1.730"}}, {"species": "F", "name": "fluorine atom", "formula": "F", "smiles": "[F]", "spin": "doublet", "⟨S²⟩_in_ωB97M-V": 0.752}], "notes_on_the_results": {"doubts": ["The DFT code warned of HfF in r²SCAN-D4 (unstable start), so that method's value is less sure."]}, "run_times": ["search over shapes, conformers and spins, with the learned potential OrbMol-v2, 2 runs (2 to 3 atoms): 11 to 13 s each on 4 vCPUs (AMD EPYC).", "PBE0-D3(BJ) relaxations and vibrations, in the DFT code, 3 runs (1 to 3 atoms): 4 to 815 s each on 4 vCPUs (AMD EPYC).", "single points in four functionals, with PBE0's charges and bond orders, in the DFT code, 3 runs (1 to 3 atoms): 3 to 153 s each on 4 vCPUs (AMD EPYC).", "PBE0 single points without and with spin–orbit coupling, in the DFT code, 3 runs (2 to 3 atoms): 3 to 35 s each on 4 vCPUs (AMD EPYC).", "CCSD(T) in a triple-zeta basis, and MP2 in a quadruple-zeta one, in the DFT code (3 atoms): 16 s on 8 vCPUs (AMD EPYC).", "CCSD(T) in a triple-zeta basis, and MP2 in a quadruple-zeta one, in the DFT code, 2 runs (1 to 2 atoms): 4 to 37 s each on 4 vCPUs (AMD EPYC).", "PBE0-D3(BJ) single points of the two unrelaxed fragments, in the DFT code (2 atoms): 19 s on 4 vCPUs (AMD EPYC)."]}